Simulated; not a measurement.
{"formula": "Na2Ba6Nb2O9(PO4)2", "space_group": "P-3m1", "property": "relaxed structure and formation energy", "method": {"name": "r²SCAN", "program": "dft", "known_error": "On oxides and halides in our tests, it missed measured formation enthalpies by 0.07 eV per atom and volumes by 1% on average. Its competing phases and elements may have used any of our builds. Put on one zero, their energies agreed within 0.13 meV per atom in nine of ten, but about one magnetic run in fifty ended in another state."}, "notes": ["The hull is built from a list of measured and predicted phases of these elements, in the same method. Most of those were relaxed by a learned potential and then loosely by DFT, which in a few left the potential's cell as it was.", "In our tests the cohesive energies of 22 transition metals missed by 0.4 eV per atom on average, and a compound carries its elements' errors in proportion.", "A label such as Ba1 counts that element's sites, in the structure's order.", "Our list of phases has no other structure of this formula, so none was compared.", "In a wide-gap oxide of Ti, V, Nb, Ta, Mo or W, the gap in r²SCAN is typically 0 to 15% below the measured edge of absorption, by our tests."], "caution": "Some of these results are doubtful; see the notes after them.", "structure": {"cell": {"a": 5.821, "c": 14.571}, "sites": [["Na", "2c", 0, 0, 0.2537], ["Ba", "1a", 0, 0, 0], ["Ba", "1b", 0, 0, 0.5], ["Ba", "2d", "1/3", "2/3", 0.157], ["Ba", "2d", "1/3", "2/3", 0.681], ["Nb", "2d", "1/3", "2/3", 0.9122], ["P", "2d", "1/3", "2/3", 0.3951], ["O", "2d", "1/3", "2/3", 0.4999], ["O", "3e", 0.5, 0, 0], ["O", "6i", 0.1767, 0.8233, 0.8395], ["O", "6i", 0.1891, 0.8109, 0.3568]], "relaxed_in": "r²SCAN", "before_relaxation": {"source": "a measured one from the Crystallography Open Database", "space_group": "P-3m1", "cell": {"a": 5.818, "c": 14.533}, "sites": [["Na", "2c", 0, 0, 0.2524], ["Ba", "1a", 0, 0, 0], ["Ba", "1b", 0, 0, 0.5], ["Ba", "2d", "1/3", "2/3", 0.1571], ["Ba", "2d", "1/3", "2/3", 0.6795], ["Nb", "2d", "1/3", "2/3", 0.9125], ["P", "2d", "1/3", "2/3", 0.3949], ["O", "2d", "1/3", "2/3", 0.5002], ["O", "3e", 0.5, 0, 0], ["O", "6i", 0.178, 0.822, 0.8396], ["O", "6i", 0.1886, 0.8114, 0.3568]]}}, "values": {"formation_energy_eV_per_atom": -3.048, "energy_above_hull_meV_per_atom": 0, "cohesive_energy_eV_per_atom": 5.89, "band_gap_eV": 3.68, "gap_is_direct": true, "least_direct_gap_eV": 3.68, "density_g_per_cm3": 5.4, "volume_Å3_per_atom": 14.75, "magnetic_order": "none", "dimensions_of_bonding": 3, "is_polar": false, "nearest_neighbours_Å": {"P–O": 1.53, "Nb–O": 1.9, "Na–O": 2.24, "Ba–O": 2.64}, "neighbours": {"Na": "6 O (3 at 2.24 and 3 at 2.43 Å) [NaO₆ octahedron, angles 86 to 94°]", "Ba1": "12 O (6 at 2.91 and 6 at 2.94 Å) [BaO₁₂ cuboctahedron]", "Ba2": "12 O (6 at 2.83 and 6 at 3.36 Å)", "Ba3": "12 O (3 at 2.84, 6 at 2.91 and 3 at 3.25 Å) [BaO₁₂ cuboctahedron]", "Ba4": "10 O (1 at 2.64, 3 at 2.80 and 6 at 2.97 Å)", "Nb": "6 O (3 at 1.90 and 3 at 2.11 Å) [NbO₆ octahedron, uneven bonds]", "P": "4 O (1 at 1.53 and 3 at 1.56 Å)", "O1": "1 P at 1.53 Å and 4 Ba (1 at 2.64 and 3 at 3.36 Å)", "O2": "2 Nb at 2.11 Å (180° apart) and 4 Ba (2 at 2.84 and 2 at 2.91 Å)", "O3": "1 Nb at 1.90 Å, 1 Na at 2.24 Å and 4 Ba (1 at 2.80, 2 at 2.91 and 1 at 2.94 Å)", "O4": "1 P at 1.56 Å, 1 Na at 2.43 Å and 4 Ba (1 at 2.83, 2 at 2.97 and 1 at 3.25 Å)"}, "shortest_distances_of_other_pairs_Å": {"Ba–Nb": 3.37, "Ba–P": 3.47, "Na–Ba": 3.49}, "lowest_mixture_of_other_formulas": [{"formula": "Ba3(PO4)2", "space_group": "R-3m", "share_of_atoms": 0.448, "formation_energy_eV_per_atom": -3.151, "structure_is_from": "the Materials Project"}, {"formula": "NaBa4Nb3O12", "space_group": "Pnma", "share_of_atoms": 0.259, "formation_energy_eV_per_atom": -3.103, "structure_is_by_analogy": true}, {"formula": "NaBa3NbO6", "space_group": "R-3c", "share_of_atoms": 0.19, "formation_energy_eV_per_atom": -2.918, "structure_is_from": "the Materials Project"}, {"formula": "Na3NbO4", "space_group": "C2/m", "share_of_atoms": 0.103, "formation_energy_eV_per_atom": -2.438, "structure_is_from": "the Materials Project"}], "energy_above_that_mixture_meV_per_atom": -27}, "measured": ["Measured at an unlisted temperature: a = 5.818 Å and c = 14.533 Å (Kuang et al., Inorganic Chemistry, 2008; COD 4305860). The relaxed volume is 0.4% larger. In the measured cell, the relaxed fractional coordinates put every atom within 0.03 Å of its measured place.", "Measured: volume 14.69 Å³/atom (diffraction)."], "notes_on_the_results": {"notes": ["A learned potential took the relaxation's first steps, and DFT finished it. Its relaxation looked for no distortion of lower symmetry, except any that an order of spins or orbitals brings. A separate calculation of its harmonic phonons, in the same method, gave an imaginary mode. That may mean that the crystal would distort at 0 K. These values are for the structure as given.", "Through its 6 O, Na shares faces with 8 Ba, and corners with 3 Nb and 3 P. Through its 10 to 12 O, each Ba shares faces with 2 to 3 Na, 6 Ba, 0 to 6 Nb and 0 to 1 P, edges with 0 to 6 Ba and 0 to 6 P, and corners with 6 to 12 Ba and 0 to 1 P. Through its 6 O, Nb shares faces with 8 Ba, and corners with 3 Na and 3 Nb (Nb–O–Nb 180°). Through its 4 O, P shares a face with 1 Ba, edges with 6 Ba, and corners with 3 Na and 1 Ba.", "The formation energy is relative to bcc Na, bcc Ba, bcc Nb, black P (measured enthalpies usually start from red P or else from white P, which lies higher) and O₂ molecules.", "The relaxed crystal is itself among the listed phases, one from the Materials Project, and the Materials Project or the COD lists a sample in its space group.", "No moments survive from a start with parallel spins.", "The band gap is direct, at Γ. The valence bands are as high at A, to within 0.01 eV."]}, "run_times": {"relaxation_and_ground_state": ["r²SCAN single point (29 atoms, 36 k-points, spin-polarised): 22 s on 4 vCPUs (AMD EPYC).", "r²SCAN single point (29 atoms, 144 k-points): 9 s on 16 vCPUs (AMD EPYC).", "r²SCAN relaxation (29 atoms, 36 k-points, 6 steps): 11 s on 16 vCPUs (AMD EPYC).", "r²SCAN single point with band energies (29 atoms, 36 k-points, bands at 33 k-points): 13 s on 16 vCPUs (AMD EPYC).", "r²SCAN single point with band energies (29 atoms, 36 k-points, bands at 8 k-points): 17 s on 4 vCPUs (AMD EPYC).", "Together these used 11 vCPU-minutes."]}}